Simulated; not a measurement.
{"formula": "KCuZrS3", "space_group": "Cmcm", "property": "electronic permittivity and Born charges", "method": {"name": "HSE06 perturbation theory, with the ions held, on the structure from r²SCAN", "program": "dft", "known_error": "In our tests of HSE06 on 19 crystals without moments, the electronic permittivity was typically 2% from the measured one, and at worst 35% too low."}, "notes": ["The indices and the reflectance, at normal incidence, hold well below the gap and above the vibrations, and the polarisability is by Clausius and Mossotti's relation. A single permittivity is a mean over directions, and the single index and the reflectance follow from the mean electronic permittivity. The principal indices are listed lowest first, and the birefringence is their spread.", "Tensors have x along a and y in the plane of a and b, and a Born tensor is that of the atom at its site's listed position, with a row for each direction of the field. An element's sites are numbered in the structure's order.", "The structure's stability wasn't tested in HSE06.", "The remaining notes are on the crystal's structure and ground state.", "r²SCAN puts Cu's and Ag's filled d levels too high, so such a compound's gap is typically 0.6 to 1.1 eV too narrow, and can close."], "caution": "Some of these results are doubtful; see the notes after them.", "structure": {"cell": {"a": 3.753, "b": 14.108, "c": 9.807}, "sites": [["K", "4c", 0, 0.2557, 0.25], ["Cu", "4c", 0, 0.5342, 0.25], ["Zr", "4a", 0, 0, 0], ["S", "4c", 0, 0.9368, 0.25], ["S", "8f", 0, 0.379, 0.5544]], "relaxed_in": "r²SCAN", "starting_structure": "a calculated one from the Materials Project"}, "values": {"electronic_permittivity": 6.29, "refractive_index": 2.51, "principal_refractive_indices": [2.017, 2.702, 2.739], "birefringence": 0.721, "reflectance_below_the_gap": 0.185, "electronic_polarisability_Å3_per_formula_unit": 19.8, "electronic_permittivity_tensor": [[7.3, 0, 0], [0, 4.07, 0], [0, 0, 7.5]], "born_charges_e": [{"site": "K", "mean": 1.38, "tensor": [[1.06, 0, 0], [0, 1.87, 0], [0, 0, 1.19]]}, {"site": "Cu", "mean": -0.05, "tensor": [[0.02, 0, 0], [0, 0.18, 0], [0, 0, -0.36]]}, {"site": "Zr", "mean": 5.67, "tensor": [[7.47, 0, 0], [0, 2.06, 0.24], [0, -0.26, 7.48]]}, {"site": "S1", "mean": -2.32, "tensor": [[-1.33, 0, 0], [0, -0.95, 0], [0, 0, -4.67]]}, {"site": "S2", "mean": -2.34, "tensor": [[-3.61, 0, 0], [0, -1.58, 0.17], [0, 0.27, -1.82]]}]}, "ground_state": {"method": "r²SCAN", "program": "dft", "energy_above_hull_meV_per_atom": 0, "magnetic_order": "none"}, "notes_on_the_results": {"notes": ["Those differ slightly, which adds to the error of any difference between the runs, and can by itself fail a check.", "The field's first k-mesh was too coarse, so HSE06's response is from a finer one.", "Where the gap without exact exchange is narrow or closed, as it is here, HSE06's electronic permittivity can be far off."]}, "run_times": {"this_property": ["HSE06 single point (12 atoms, 48 k-points): 20 s on 16 vCPUs (AMD EPYC).", "HSE06 DFPT permittivity and Born charges with their ground state (12 atoms, 48 k-points): 20 min on 32 vCPUs (AMD EPYC).", "r²SCAN DFPT permittivity and Born charges with their ground state (12 atoms, 48 k-points): 80 s on 16 vCPUs (AMD EPYC).", "r²SCAN DFPT permittivity and Born charges with their ground state (12 atoms, 120 k-points, 675-point k-mesh for the density and further k-points of its own for the field's response): 1.8 min on 16 vCPUs (AMD EPYC).", "HSE06 DFPT permittivity and Born charges with their ground state (12 atoms, 144 k-points, further k-points of its own for the field's response): 3.5 min on 32 vCPUs (AMD EPYC).", "Together these used 13 vCPU-hours."]}}